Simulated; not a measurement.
{"material": "amorphous Ta₂O₅ on Ga₂AsSb", "family": "amorphous insulators on silicon, germanium and other cubic channels", "design": {"channel": "Ga2AsSb", "host": "Ta", "guest": null, "share": 0.2, "nitrogen": 0}, "what": "one periodic stack of amorphous Ta₂O₅ and Ga₂AsSb(001), with two interfaces", "formula": "Ga48Ta38As20O107Sb20", "method": "A stack is periodic, with two abrupt interfaces on Ga₂AsSb(001), and has no native oxide, interlayer, hydrogen or fixed charge. Both of the channel's faces end in Ga. The insulator has just enough extra anions to take the electrons of the faces' cut bonds. The channel is an unstrained, ordered cell of eight atoms, and not a random alloy. The insulator was melted and quenched between the faces by the learned potential PET-MAD, with every mass set to 25 u, under restraints that keep the channel whole, its back bonds free of anions, the anions apart and the film unpolarised. Then r²SCAN relaxed it for up to about eight steps at one k-point, with the channel's inner planes held, and lined up the two sides by the potentials at their atoms. The insulator's edges are medians over 6 cells of the glass alone, which PET-MAD quenched and r²SCAN relaxed. They are from PBE0 with 1/ε∞ of exact exchange, in one snapshot of PET-MAD's zero-point and 300 K vibrations. The channel's edges are HSE06's at r²SCAN's lattice, with the valence edge raised as spin–orbit coupling raises r²SCAN's. The code is our DFT code, but for the channel's lattice and spin–orbit shift and the glass's ε∞, which are VASP's.", "check_against_measurements": {"summary": "This method failed its check, against internal photoemission from one group on 12 channels and photoemission from seven groups on silicon. Between channels, a change in the insulator's conduction edge over the channel's valence edge was 0.68 eV off (root mean square), where 0.5 was allowed and predicting no change gives 0.70. A change of insulator was 0.69 eV off for electrons, against 0.64, and 0.87 for holes, against 0.92. Without silica, both were about twice as far off as predicting no change. Against internal photoemission, the conduction edges of insulators other than silica lay 0.5 eV too low on silicon, on average, and 0.5 eV too high on germanium. Barriers for holes were 0.7 eV too high on average, and Al₂O₃'s and HfO₂'s on silicon 0.9 to 2.3 eV too high. Nine of the alloy channels weren't compared, SiGe among them. The channel's gap, which the barrier for electrons subtracts, is unchecked, as are the density, the permittivity and the bonds.", "properties": {}}, "caveats": ["The potential feels no long-range field, and it sets where the ions near the interface end up, and so the interface's dipole. Melting eight pairs again in r²SCAN moved their mean barriers by up to 0.7 eV, and the standard errors leave that out.", "A stack has a gap if r²SCAN gives it over 0.3 eV at its one k-point. The others are averaged in, and the mean is unsound if they are the majority.", "By our own rule, a cell is partly crystallised if its cations' strongest Bragg peak is over half a perfect crystal's. Glassy ones have 0.15 to 0.4 of it, and some lie between.", "The hybrid's gaps of these glasses can miss those of real films by about 2 eV either way. Silica's is 9.9 eV against a measured 8.9 (Afanas'ev and Stesmans, 2000)."], "this_stack": {"electron_barrier_ev": 1.501, "hole_barrier_ev": 3.773, "r2scan_gap_at_one_k_point_ev": 1.234}, "mean_of_all_stacks": {"electron_barrier_ev": 1.516, "hole_barrier_ev": 3.758, "percent_with_a_gap": 100.0}, "partly_crystallised": false, "strongest_bragg_peak_of_the_cations": 0.219, "mean_atom_of_the_channel_faces": {"bonds_to_insulator_anions": 2.062, "bonds_to_insulator_cations": 0.0, "bonds_along_the_face": 0.0, "share_with_under_four_bonds": 0.0}, "largest_force_left_ev_angstrom": 0.132, "quench_ps": 13.8, "structure_from_learned_potential": {"lattice_angstrom": [[11.814, 0.0, 0.0], [0.0, 11.814, 0.0], [0.0, 0.0, 32.785]], "sites_fractional": [["Ga", 0.0277, 0.0233, 0.4387], ["Ga", 0.2212, 0.2428, 0.4533], ["Ga", 0.9717, 0.4749, 0.4503], ["Ga", 0.2573, 0.792, 0.462], ["Ga", 0.4688, 0.9699, 0.4549], ["Ga", 0.7685, 0.2912, 0.4508], ["Ga", 0.5321, 0.5252, 0.4503], ["Ga", 0.7057, 0.7419, 0.4562], ["As", 0.1164, 0.3741, 0.4068], ["Sb", 0.3746, 0.1309, 0.4098], ["As", 0.1391, 0.8804, 0.4044], ["Sb", 0.3645, 0.6332, 0.4132], ["As", 0.6287, 0.3844, 0.4053], ["Sb", 0.8673, 0.1366, 0.404], ["As", 0.6111, 0.8745, 0.4079], ["Sb", 0.87, 0.6389, 0.4101], ["Ga", 0.0092, 0.2507, 0.3595], ["Ga", 0.2486, 0.0077, 0.3603], ["Ga", 0.011, 0.7513, 0.3626], ["Ga", 0.2412, 0.5027, 0.3638], ["Ga", 0.5118, 0.2531, 0.3625], ["Ga", 0.7357, 0.9982, 0.3623], ["Ga", 0.5007, 0.7457, 0.3627], ["Ga", 0.7472, 0.5087, 0.3616], ["As", 0.125, 0.125, 0.3153], ["Sb", 0.375, 0.375, 0.3153], ["As", 0.125, 0.625, 0.3153], ["Sb", 0.375, 0.875, 0.3153], ["As", 0.625, 0.125, 0.3153], ["Sb", 0.875, 0.375, 0.3153], ["As", 0.625, 0.625, 0.3153], ["Sb", 0.875, 0.875, 0.3153], ["Ga", 0.0087, 0.0, 0.2703], ["Ga", 0.2413, 0.25, 0.2703], ["Ga", 0.0087, 0.5, 0.2703], ["Ga", 0.2413, 0.75, 0.2703], ["Ga", 0.5087, 0.0, 0.2703], ["Ga", 0.7413, 0.25, 0.2703], ["Ga", 0.5087, 0.5, 0.2703], ["Ga", 0.7413, 0.75, 0.2703], ["As", 0.125, 0.375, 0.2252], ["Sb", 0.375, 0.125, 0.2252], ["As", 0.125, 0.875, 0.2252], ["Sb", 0.375, 0.625, 0.2252], ["As", 0.625, 0.375, 0.2252], ["Sb", 0.875, 0.125, 0.2252], ["As", 0.625, 0.875, 0.2252], ["Sb", 0.875, 0.625, 0.2252], ["Ga", 0.0087, 0.25, 0.1802], ["Ga", 0.2413, 0.0, 0.1802], ["Ga", 0.0087, 0.75, 0.1802], ["Ga", 0.2413, 0.5, 0.1802], ["Ga", 0.5087, 0.25, 0.1802], ["Ga", 0.7413, 0.0, 0.1802], ["Ga", 0.5087, 0.75, 0.1802], ["Ga", 0.7413, 0.5, 0.1802], ["As", 0.125, 0.125, 0.1351], ["Sb", 0.375, 0.375, 0.1351], ["As", 0.125, 0.625, 0.1351], ["Sb", 0.375, 0.875, 0.1351], ["As", 0.625, 0.125, 0.1351], ["Sb", 0.875, 0.375, 0.1351], ["As", 0.625, 0.625, 0.1351], ["Sb", 0.875, 0.875, 0.1351], ["Ga", 0.0251, 0.9882, 0.0926], ["Ga", 0.2408, 0.2507, 0.0883], ["Ga", 0.0059, 0.5047, 0.0906], ["Ga", 0.2512, 0.74, 0.0896], ["Ga", 0.5094, 0.0039, 0.0896], ["Ga", 0.7497, 0.239, 0.0933], ["Ga", 0.5128, 0.4996, 0.0915], ["Ga", 0.7421, 0.7498, 0.0874], ["As", 0.1201, 0.3835, 0.0455], ["Sb", 0.3835, 0.1328, 0.0426], ["As", 0.1475, 0.877, 0.0461], ["Sb", 0.3817, 0.6149, 0.0428], ["As", 0.6431, 0.3768, 0.0546], ["Sb", 0.8932, 0.1171, 0.0522], ["As", 0.6273, 0.8834, 0.044], ["Sb", 0.8807, 0.6258, 0.0413], ["Ga", 0.9854, 0.2698, 0.0054], ["Ga", 0.2899, 0.9735, 0.9977], ["Ga", 0.0423, 0.74, 0.0057], ["Ga", 0.223, 0.5136, 0.9986], ["Ga", 0.52, 0.2815, 0.0081], ["Ga", 0.7667, 0.0021, 0.0036], ["Ga", 0.4945, 0.7697, 0.0022], ["Ga", 0.751, 0.4806, 0.0022], ["Ta", 0.1192, 0.1175, 0.9223], ["O", 0.0837, 0.6575, 0.7942], ["O", 0.4315, 0.5454, 0.9169], ["O", 0.6789, 0.1997, 0.5882], ["O", 0.9165, 0.7924, 0.7624], ["Ta", 0.0558, 0.6544, 0.5322], ["O", 0.3934, 0.8725, 0.9772], ["O", 0.0256, 0.0054, 0.7322], ["Ta", 0.4905, 0.1489, 0.7921], ["O", 0.6064, 0.0603, 0.7716], ["Ta", 0.3256, 0.5532, 0.7025], ["O", 0.16, 0.0993, 0.7932], ["Ta", 0.1268, 0.7009, 0.9192], ["O", 0.1592, 0.6515, 0.9815], ["O", 0.6662, 0.2955, 0.6641], ["O", 0.7103, 0.4331, 0.9479], ["O", 0.6125, 0.6547, 0.8063], ["O", 0.1568, 0.3374, 0.7983], ["O", 0.0405, 0.5399, 0.4954], ["O", 0.8043, 0.0233, 0.5523], ["Ta", 0.8035, 0.1861, 0.5458], ["O", 0.201, 0.1926, 0.7177], ["Ta", 0.4582, 0.7781, 0.6208], ["Ta", 0.8979, 0.8893, 0.9211], ["O", 0.5555, 0.2986, 0.7888], ["O", 0.2421, 0.513, 0.6527], ["O", 0.8506, 0.3338, 0.9868], ["O", 0.1596, 0.7417, 0.5025], ["O", 0.0291, 0.3872, 0.6276], ["O", 0.0449, 0.2146, 0.9582], ["O", 0.0313, 0.1301, 0.8624], ["O", 0.6041, 0.2286, 0.9648], ["O", 0.8086, 0.3, 0.7401], ["O", 0.6558, 0.7508, 0.7323], ["O", 0.258, 0.7953, 0.9197], ["Ta", 0.3749, 0.3928, 0.5321], ["O", 0.6332, 0.5927, 0.9885], ["O", 0.8544, 0.3243, 0.5743], ["Ta", 0.1263, 0.501, 0.7877], ["O", 0.2668, 0.3071, 0.5026], ["O", 0.3632, 0.8877, 0.4853], ["O", 0.521, 0.4048, 0.6199], ["O", 0.958, 0.1744, 0.5288], ["O", 0.7862, 0.2339, 0.8903], ["O", 0.4797, 0.8802, 0.7504], ["O", 0.5735, 0.8203, 0.8792], ["Ta", 0.183, 0.2136, 0.832], ["O", 0.66, 0.6113, 0.8911], ["O", 0.2801, 0.9944, 0.6932], ["O", 0.7306, 0.5119, 0.6069], ["O", 0.4682, 0.437, 0.4913], ["Ta", 0.6886, 0.7388, 0.8542], ["O", 0.4697, 0.194, 0.6623], ["O", 0.7204, 0.4887, 0.7533], ["O", 0.1255, 0.1164, 0.4742], ["O", 0.7903, 0.1169, 0.9656], ["O", 0.3075, 0.4135, 0.8756], ["Ta", 0.1406, 0.448, 0.8954], ["O", 0.1398, 0.2821, 0.8892], ["O", 0.2658, 0.0545, 0.5421], ["O", 0.2252, 0.0626, 0.9589], ["O", 0.7256, 0.2169, 0.4996], ["Ta", 0.3647, 0.5671, 0.8551], ["O", 0.3902, 0.2208, 0.9196], ["O", 0.2397, 0.4146, 0.5758], ["O", 0.8051, 0.7917, 0.891], ["O", 0.4327, 0.6075, 0.6482], ["O", 0.9023, 0.2792, 0.8203], ["Ta", 0.2878, 0.5807, 0.602], ["Ta", 0.583, 0.3587, 0.8429], ["Ta", 0.3507, 0.241, 0.6968], ["O", 0.6212, 0.6272, 0.475], ["O", 0.2396, 0.0915, 0.8775], ["Ta", 0.3507, 0.8652, 0.7177], ["O", 0.121, 0.1891, 0.583], ["O", 0.7752, 0.9526, 0.7343], ["O", 0.299, 0.7164, 0.7076], ["Ta", 0.9703, 0.7451, 0.8176], ["O", 0.0072, 0.7812, 0.9517], ["O", 0.7271, 0.4113, 0.8316], ["Ta", 0.8848, 0.4508, 0.6048], ["O", 0.8208, 0.8929, 0.9692], ["O", 0.2597, 0.267, 0.6482], ["O", 0.94, 0.7625, 0.5406], ["O", 0.8436, 0.0692, 0.8021], ["O", 0.4608, 0.8735, 0.5749], ["O", 0.9784, 0.9081, 0.82], ["O", 0.4699, 0.0993, 0.5894], ["O", 0.516, 0.7236, 0.9472], ["O", 0.4606, 0.5829, 0.7382], ["O", 0.3949, 0.7212, 0.8644], ["Ta", 0.4025, 0.1048, 0.8759], ["Ta", 0.5429, 0.2401, 0.6115], ["O", 0.4921, 0.4857, 0.8335], ["O", 0.0394, 0.7516, 0.8744], ["Ta", 0.6422, 0.9022, 0.7602], ["Ta", 0.7401, 0.3921, 0.6971], ["Ta", 0.6111, 0.6116, 0.7524], ["O", 0.0361, 0.9667, 0.5476], ["O", 0.837, 0.6706, 0.8285], ["Ta", 0.9108, 0.9501, 0.7675], ["O", 0.248, 0.9076, 0.7604], ["O", 0.3987, 0.1562, 0.7454], ["Ta", 0.8731, 0.9003, 0.5223], ["Ta", 0.5911, 0.5425, 0.6311], ["O", 0.0305, 0.9889, 0.926], ["O", 0.8408, 0.0131, 0.8881], ["O", 0.9385, 0.9452, 0.4751], ["O", 0.5951, 0.6982, 0.6115], ["O", 0.6987, 0.8622, 0.8099], ["O", 0.2428, 0.4248, 0.9511], ["O", 0.4564, 0.2914, 0.562], ["O", 0.3059, 0.74, 0.6099], ["O", 0.4352, 0.9776, 0.9079], ["O", 0.6374, 0.5292, 0.6861], ["Ta", 0.4177, 0.0092, 0.5471], ["O", 0.9494, 0.5575, 0.5736], ["O", 0.341, 0.2198, 0.8281], ["O", 0.1548, 0.6205, 0.5762], ["O", 0.5411, 0.1953, 0.8551], ["O", 0.075, 0.4811, 0.8461], ["O", 0.2249, 0.5959, 0.8898], ["O", 0.4575, 0.859, 0.6682], ["Ta", 0.1592, 0.3184, 0.6101], ["Ta", 0.4255, 0.8162, 0.9118], ["O", 0.8578, 0.4452, 0.6671], ["Ta", 0.1791, 0.0455, 0.7386], ["O", 0.5511, 0.3834, 0.9012], ["Ta", 0.7489, 0.258, 0.9464], ["Ta", 0.5899, 0.5461, 0.9356], ["Ta", 0.3911, 0.3769, 0.9276], ["O", 0.3975, 0.5419, 0.5626], ["O", 0.2733, 0.5532, 0.8101], ["Ta", 0.1025, 0.0963, 0.5337], ["O", 0.966, 0.4702, 0.7737], ["Ta", 0.877, 0.1353, 0.8527], ["O", 0.3798, 0.3908, 0.7077], ["O", 0.4584, 0.4042, 0.9792], ["O", 0.8711, 0.3824, 0.4735], ["O", 0.2019, 0.5152, 0.7354], ["O", 0.434, 0.0269, 0.8259], ["O", 0.7475, 0.8303, 0.5006], ["Ta", 0.8385, 0.3871, 0.7872], ["O", 0.5119, 0.0429, 0.5042], ["O", 0.0485, 0.5436, 0.9262]]}, "structure_after_r2scan": {"lattice_angstrom": [[11.814, 0.0, 0.0], [0.0, 11.814, 0.0], [0.0, 0.0, 32.785]], "sites_fractional": [["Ga", 0.0196, 0.0149, 0.4358], ["Ga", 0.2149, 0.2367, 0.4502], ["Ga", 0.9669, 0.4686, 0.4467], ["Ga", 0.2535, 0.7863, 0.4619], ["Ga", 0.4666, 0.9672, 0.4516], ["Ga", 0.763, 0.2863, 0.448], ["Ga", 0.5255, 0.518, 0.4459], ["Ga", 0.703, 0.7332, 0.4527], ["As", 0.1139, 0.3707, 0.4049], ["Sb", 0.3725, 0.1294, 0.4085], ["As", 0.1382, 0.8764, 0.4036], ["Sb", 0.3599, 0.6317, 0.4123], ["As", 0.6266, 0.3814, 0.4026], ["Sb", 0.8641, 0.1328, 0.4026], ["As", 0.6092, 0.8715, 0.4067], ["Sb", 0.8695, 0.6366, 0.4087], ["Ga", 0.006, 0.2472, 0.3584], ["Ga", 0.2471, 0.0062, 0.3596], ["Ga", 0.0101, 0.7498, 0.3617], ["Ga", 0.2389, 0.5011, 0.3628], ["Ga", 0.5102, 0.2506, 0.361], ["Ga", 0.7337, 0.9958, 0.3614], ["Ga", 0.4981, 0.7433, 0.3619], ["Ga", 0.7464, 0.5077, 0.3604], ["As", 0.125, 0.125, 0.3153], ["Sb", 0.375, 0.375, 0.3153], ["As", 0.125, 0.625, 0.3153], ["Sb", 0.375, 0.875, 0.3153], ["As", 0.625, 0.125, 0.3153], ["Sb", 0.875, 0.375, 0.3153], ["As", 0.625, 0.625, 0.3153], ["Sb", 0.875, 0.875, 0.3153], ["Ga", 0.0087, 0.0, 0.2703], ["Ga", 0.2413, 0.25, 0.2703], ["Ga", 0.0087, 0.5, 0.2703], ["Ga", 0.2413, 0.75, 0.2703], ["Ga", 0.5087, 0.0, 0.2703], ["Ga", 0.7413, 0.25, 0.2703], ["Ga", 0.5087, 0.5, 0.2703], ["Ga", 0.7413, 0.75, 0.2703], ["As", 0.125, 0.375, 0.2252], ["Sb", 0.375, 0.125, 0.2252], ["As", 0.125, 0.875, 0.2252], ["Sb", 0.375, 0.625, 0.2252], ["As", 0.625, 0.375, 0.2252], ["Sb", 0.875, 0.125, 0.2252], ["As", 0.625, 0.875, 0.2252], ["Sb", 0.875, 0.625, 0.2252], ["Ga", 0.0087, 0.25, 0.1802], ["Ga", 0.2413, 0.0, 0.1802], ["Ga", 0.0087, 0.75, 0.1802], ["Ga", 0.2413, 0.5, 0.1802], ["Ga", 0.5087, 0.25, 0.1802], ["Ga", 0.7413, 0.0, 0.1802], ["Ga", 0.5087, 0.75, 0.1802], ["Ga", 0.7413, 0.5, 0.1802], ["As", 0.125, 0.125, 0.1351], ["Sb", 0.375, 0.375, 0.1351], ["As", 0.125, 0.625, 0.1351], ["Sb", 0.375, 0.875, 0.1351], ["As", 0.625, 0.125, 0.1351], ["Sb", 0.875, 0.375, 0.1351], ["As", 0.625, 0.625, 0.1351], ["Sb", 0.875, 0.875, 0.1351], ["Ga", 0.0238, 0.9898, 0.092], ["Ga", 0.2407, 0.2474, 0.0881], ["Ga", 0.0055, 0.5031, 0.0902], ["Ga", 0.2506, 0.7389, 0.09], ["Ga", 0.5101, 0.0039, 0.0881], ["Ga", 0.7508, 0.2359, 0.0922], ["Ga", 0.5124, 0.4992, 0.0911], ["Ga", 0.7413, 0.748, 0.0872], ["As", 0.112, 0.3723, 0.0446], ["Sb", 0.3812, 0.1317, 0.0398], ["As", 0.1485, 0.8753, 0.0455], ["Sb", 0.3758, 0.6093, 0.0421], ["As", 0.6417, 0.375, 0.0527], ["Sb", 0.8845, 0.104, 0.0485], ["As", 0.6244, 0.876, 0.041], ["Sb", 0.876, 0.6192, 0.0402], ["Ga", 0.9759, 0.2576, 0.0034], ["Ga", 0.2888, 0.9681, 0.9955], ["Ga", 0.0377, 0.7381, 0.0079], ["Ga", 0.2171, 0.5005, 0.9992], ["Ga", 0.5176, 0.283, 0.0053], ["Ga", 0.7676, 0.9803, 0.9971], ["Ga", 0.4885, 0.7607, 0.0005], ["Ga", 0.7505, 0.4715, 0.9983], ["Ta", 0.1076, 0.1038, 0.9203], ["O", 0.0545, 0.6381, 0.8], ["O", 0.4189, 0.5301, 0.9103], ["O", 0.6659, 0.1807, 0.5852], ["O", 0.8876, 0.7657, 0.7666], ["Ta", 0.0511, 0.6423, 0.5302], ["O", 0.3894, 0.8639, 0.9734], ["O", 0.0057, 0.9748, 0.7326], ["Ta", 0.4748, 0.1269, 0.7879], ["O", 0.5898, 0.0391, 0.7667], ["Ta", 0.2989, 0.53, 0.6995], ["O", 0.1413, 0.0781, 0.7925], ["Ta", 0.114, 0.682, 0.9227], ["O", 0.1489, 0.6383, 0.9816], ["O", 0.6456, 0.2807, 0.659], ["O", 0.6962, 0.4199, 0.945], ["O", 0.5864, 0.6368, 0.8028], ["O", 0.1359, 0.3205, 0.7952], ["O", 0.0369, 0.5338, 0.4915], ["O", 0.7948, 0.0115, 0.5475], ["Ta", 0.7884, 0.1741, 0.5416], ["O", 0.1806, 0.1646, 0.7174], ["Ta", 0.4351, 0.7649, 0.6135], ["Ta", 0.8973, 0.8661, 0.9131], ["O", 0.5338, 0.2792, 0.7837], ["O", 0.2209, 0.4815, 0.6487], ["O", 0.8438, 0.3247, 0.9822], ["O", 0.16, 0.7303, 0.5028], ["O", 0.0095, 0.382, 0.621], ["O", 0.0316, 0.2022, 0.9551], ["O", 0.0139, 0.1229, 0.8591], ["O", 0.5949, 0.2173, 0.9627], ["O", 0.7929, 0.2884, 0.7339], ["O", 0.6359, 0.7259, 0.7279], ["O", 0.2457, 0.7745, 0.9194], ["Ta", 0.3742, 0.3783, 0.5279], ["O", 0.6344, 0.5872, 0.9853], ["O", 0.8369, 0.3147, 0.5687], ["Ta", 0.1059, 0.4845, 0.7882], ["O", 0.2597, 0.2976, 0.4997], ["O", 0.3596, 0.8863, 0.4832], ["O", 0.4904, 0.3852, 0.6176], ["O", 0.9418, 0.1664, 0.5226], ["O", 0.7718, 0.2206, 0.887], ["O", 0.4627, 0.8596, 0.7426], ["O", 0.5573, 0.7997, 0.8782], ["Ta", 0.1645, 0.1971, 0.8296], ["O", 0.6426, 0.5933, 0.8894], ["O", 0.2513, 0.9684, 0.6901], ["O", 0.7032, 0.4907, 0.6006], ["O", 0.459, 0.4267, 0.4855], ["Ta", 0.6671, 0.714, 0.8512], ["O", 0.4453, 0.178, 0.658], ["O", 0.6978, 0.4717, 0.748], ["O", 0.1147, 0.1139, 0.4698], ["O", 0.7821, 0.1027, 0.9614], ["O", 0.2915, 0.399, 0.8737], ["Ta", 0.1271, 0.4307, 0.8955], ["O", 0.1322, 0.2651, 0.8877], ["O", 0.2534, 0.0512, 0.5357], ["O", 0.2139, 0.0494, 0.9563], ["O", 0.7129, 0.2089, 0.4952], ["Ta", 0.3476, 0.5555, 0.8531], ["O", 0.3758, 0.2065, 0.9155], ["O", 0.2469, 0.3887, 0.5754], ["O", 0.7963, 0.7851, 0.8766], ["O", 0.405, 0.5875, 0.6438], ["O", 0.879, 0.2585, 0.8134], ["Ta", 0.2799, 0.554, 0.5989], ["Ta", 0.5613, 0.3419, 0.8379], ["Ta", 0.3278, 0.2167, 0.694], ["O", 0.6166, 0.6189, 0.4699], ["O", 0.2231, 0.074, 0.874], ["Ta", 0.3278, 0.8417, 0.7129], ["O", 0.1066, 0.1922, 0.5773], ["O", 0.7597, 0.9269, 0.7312], ["O", 0.2726, 0.6939, 0.7016], ["Ta", 0.9367, 0.7213, 0.8222], ["O", 0.0035, 0.775, 0.9536], ["O", 0.7047, 0.3947, 0.826], ["Ta", 0.8642, 0.4411, 0.5994], ["O", 0.8082, 0.8721, 0.959], ["O", 0.2253, 0.2377, 0.6487], ["O", 0.94, 0.7557, 0.5383], ["O", 0.8231, 0.0475, 0.8003], ["O", 0.444, 0.8647, 0.5695], ["O", 0.9574, 0.8856, 0.8208], ["O", 0.4512, 0.089, 0.585], ["O", 0.4974, 0.7016, 0.946], ["O", 0.4354, 0.562, 0.7332], ["O", 0.3762, 0.7088, 0.8614], ["Ta", 0.3855, 0.0887, 0.8721], ["Ta", 0.5285, 0.223, 0.6076], ["O", 0.4679, 0.4669, 0.828], ["O", 0.0097, 0.7405, 0.8804], ["Ta", 0.6236, 0.8798, 0.7552], ["Ta", 0.7197, 0.3785, 0.692], ["Ta", 0.586, 0.591, 0.7491], ["O", 0.0274, 0.9649, 0.5431], ["O", 0.8089, 0.6305, 0.8262], ["Ta", 0.8893, 0.925, 0.7684], ["O", 0.2349, 0.8842, 0.7585], ["O", 0.3817, 0.1309, 0.7415], ["Ta", 0.8683, 0.8896, 0.5188], ["Ta", 0.5663, 0.523, 0.6258], ["O", 0.0199, 0.9738, 0.9204], ["O", 0.8323, 0.9976, 0.8854], ["O", 0.9316, 0.9294, 0.4705], ["O", 0.5684, 0.6789, 0.6065], ["O", 0.6728, 0.8387, 0.8054], ["O", 0.2366, 0.4118, 0.9505], ["O", 0.4676, 0.2783, 0.554], ["O", 0.2889, 0.7177, 0.5999], ["O", 0.4181, 0.9611, 0.9033], ["O", 0.6137, 0.5125, 0.6804], ["Ta", 0.4029, 0.0002, 0.5408], ["O", 0.9266, 0.5493, 0.5683], ["O", 0.322, 0.2043, 0.8248], ["O", 0.1421, 0.5851, 0.5732], ["O", 0.5241, 0.1752, 0.8496], ["O", 0.0565, 0.4557, 0.8465], ["O", 0.2043, 0.5809, 0.8868], ["O", 0.4266, 0.8422, 0.6617], ["Ta", 0.1449, 0.3124, 0.6095], ["Ta", 0.4115, 0.8002, 0.9107], ["O", 0.8346, 0.4359, 0.6614], ["Ta", 0.1581, 0.0192, 0.7387], ["O", 0.5341, 0.363, 0.8956], ["Ta", 0.7399, 0.2447, 0.9441], ["Ta", 0.5743, 0.5305, 0.9366], ["Ta", 0.3796, 0.363, 0.9235], ["O", 0.3918, 0.5268, 0.5584], ["O", 0.2519, 0.5378, 0.8081], ["Ta", 0.0901, 0.0963, 0.5293], ["O", 0.9472, 0.4551, 0.771], ["Ta", 0.8589, 0.1199, 0.8506], ["O", 0.3515, 0.3679, 0.7046], ["O", 0.4659, 0.4085, 0.9715], ["O", 0.8661, 0.3773, 0.4699], ["O", 0.1764, 0.501, 0.734], ["O", 0.413, 0.009, 0.8217], ["O", 0.7432, 0.8179, 0.4978], ["Ta", 0.8186, 0.3713, 0.7826], ["O", 0.5046, 0.041, 0.5011], ["O", 0.0361, 0.5259, 0.9272]]}, "definitions": "The barrier for holes is the channel's valence edge less the insulator's, and that for electrons is the insulator's conduction edge less the channel's. By our own rule, the glass's valence edge passes over one filled level for every 20 anions, which in oxides usually puts it 0.2 to 0.7 eV under the highest, and with nitrogen can put it further. Its conduction edge passes over up to as many empty levels that are spread over fewer than ten atoms.", "run_times": ["r²SCAN and HSE06 on the channel's crystal in our DFT code (8 atoms): 91 s on 16 vCPUs (AMD EPYC).", "melt, quench and vibrations of the glass with PET-MAD, 6 runs (98 atoms): 900 to 1,981 s each on 4 vCPUs (AMD EPYC, Intel Xeon).", "r²SCAN relaxation of the glass in our DFT code, 6 runs (98 atoms): 135 to 507 s each on 16 vCPUs (AMD EPYC, Intel Xeon).", "levels of the glass in our DFT code, once with HSE06 and twice with dielectric-dependent PBE0, 6 runs (98 atoms): 205 to 414 s each on 16 vCPUs (AMD EPYC).", "melt and quench of the insulator on the channel with PET-MAD, 10 runs (233 atoms): 555 to 1,375 s each on 16 vCPUs (AMD EPYC, Intel Xeon).", "r²SCAN relaxation of the stack in our DFT code, 10 runs (233 atoms): 242 to 580 s each on 16 vCPUs (AMD EPYC, Intel Xeon)."]}